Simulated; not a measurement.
{"formula": "SrSn2", "space_group": "P6_3mc", "property": "electric field gradients and quadrupole couplings", "method": {"name": "r²SCAN", "program": "dft", "known_error": "In our tests on 74 crystals, 83 quadrupole couplings of various elements lay typically 10% from the measured ones, and within 25% four times in five, though small ones can be far off."}, "notes": ["The gradients are for atoms at rest. Vzz is the tensor's principal value of largest size. A coupling is the size of eQVzz/h, for the isotope's tabulated quadrupole moment Q (Stone, IAEA, INDC(NDS)-0833, 2021). A site's number counts its element's sites in the structure's order.", "Spin–orbit coupling is left out, which can move the gradients at and beside Sn. In our tests it moved some heavy elements' by next to nothing, and Bi's in Bi₂Se₃ by over half."], "caution": "Some of these results are doubtful; see the notes after them.", "structure": {"cell": {"a": 4.567, "c": 11.246}, "sites": [["Sr", "2b", "1/3", "2/3", 0], ["Sn", "2a", 0, 0, 0.2048], ["Sn", "2b", "1/3", "2/3", 0.3174]], "relaxed_in": "r²SCAN", "starting_structure": "a guess, made by putting other elements into another crystal's structure, and relaxing or resizing it with learned potentials"}, "values": {"sites": {"Sr": {"Vzz_1e21_V_per_m2": -0.04}, "Sn1": {"Vzz_1e21_V_per_m2": -8.5, "asymmetry": 0.0}, "Sn2": {"Vzz_1e21_V_per_m2": -12.0, "asymmetry": 0.0}}}, "ground_state": {"method": "r²SCAN", "program": "dft", "energy_above_hull_meV_per_atom": 0, "magnetic_order": "none"}, "notes_on_the_results": {"notes": ["At Sn1 and Sn2, a coarser mesh of k-points may change the gradient by up to a quarter, or by 0.04 × 10²¹ V/m² where it is small.", "At Sr the asymmetry comes out as 0.00, with Vzz along c (towards a neighbouring Sn), and 87Sr's coupling and highest NQR line as 0.262 and 0.044 MHz. Only Vzz is given as a value, and it shows only that the gradient is near zero, since in a metal so small a one may be mostly the k-mesh's noise."]}, "run_times": {"this_property": ["r²SCAN single point with electric field gradients (6 atoms, 2,592 k-points): 23 s on 16 vCPUs (Intel Xeon).", "r²SCAN single point with electric field gradients (6 atoms, 1,176 k-points): 38 s on 4 vCPUs (Intel Xeon).", "Together these used 8.7 vCPU-minutes."]}}